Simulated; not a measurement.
{"film": "amorphous CaMgSi₂O₆", "guest": "La", "charge": "+3", "method": "Plane-wave PAW DFT in our DFT code, at Γ, in fixed periodic cells with one added atom of the guest. Many starts were proposed by a learned potential, and r²SCAN found every structure here, with a cutoff of 330 eV, coarse grids and a held total spin. Energies are single points at those structures, with a free spin and the program's search for lower electronic states, in r²SCAN, r²SCAN+rVV10 and PBEsol at 570 eV, and in HSE06 and DD-PBE0 at 510 eV. (The cutoffs are smooth, and the program's warnings quote their upper ends, 10% higher.) Another method may prefer another site, spin or path than r²SCAN's. DD-PBE0 is PBE0 with 1/ε∞ of exact exchange, here 0.38. A full shell with a wide gap was tested for a magnetic state only in r²SCAN. There is no spin–orbit coupling, and no thermal or zero-point term. A cell's highest filled and lowest empty Kohn–Sham levels are given where they lie at the guest, shifted for its images, which can put them outside the gap.", "cells": "The film is modelled by 6 periodic cells, with no surface, which were chosen from 8 for a low energy, a wide gap and few dangling bonds. First the learned potential PET-MAD-S 1.6 quenched them from the melt at a median rate of about 70 K/ps, with springs to keep hot anions from pairing. r²SCAN, in an earlier build of our DFT code, then aged each by keeping whichever of over 100 local disturbances lowered it, and r²SCAN+rVV10 relaxed it to zero stress. This record uses 2 of them.", "check_against_measurements": "This film and charge haven't been checked. In the method's main check, which it missed, singly charged ions' barriers in SiO₂ and As₂Se₃ were about a quarter too low. Six looser comparisons were from 56% too low to 31% too high, and four disputed or doubtful measurements were missed by factors of 2 to 9.", "known_errors": "Cells' barriers scatter by a median 21% of their mean. A missed chain leaves a barrier too high, and a missed site too low. Searched twice as hard from another seed, 11 barriers under 2.8 eV moved by a mean of 7% (37% at worst). Higher ones are usually too high: 11 moved by a mean of 12% (39% at worst), mostly downwards. The RPA, at r²SCAN's structures, differed from 113 full shells' barriers by a mean of 4%, and VASP's r²SCAN from 14 barriers by 1%. In cells four times as large, 9 barriers at charge +1 moved by a mean of 1.4%, and 3 other saddles weren't found again. Real films have rarer and deeper traps, and other defects, than a few small cells do.", "film_alone": {"atoms_in_a_cell": {"Ca": 11, "Mg": 11, "O": 66, "Si": 22}, "density_g_per_cm3": 2.88, "r²SCAN_permittivity_at_Γ_as_a_median_of_three_cells": {"static": 7.91, "optical": 2.63}, "gap_at_Γ_eV": {"r²SCAN": 4.8, "r²SCAN+rVV10": 4.7, "PBEsol": 4.13, "HSE06": 5.9, "DD-PBE0": 7.95}}, "definitions": "A cell's barrier is the highest top on the lowest chain of hops found that takes the guest from its lowest site to a site at least 10 Å away, and counts from the lowest site. The search, in r²SCAN, pulled the guest from the low sites in many directions, ran elastic bands between some of them, converged the saddles that mattered, and relaxed to both sides of each. The other methods were run only at the first site and r²SCAN's one or two highest tops, so they can miss their own highest. It's that atom's own barrier, with no field and no other defect. The charge is the whole cell's, and the barrier has no correction for its images. The film's strain energy is that of its atoms as they stand, with the guest taken away, over the untouched film. Its lasting change compares the last site with the first, each emptied and relaxed. Two of the film's atoms count as bonded up to 0.33 Å over their covalent radii's sum, unless both are Si, Ge, B or P and they share two or more N, O or C neighbours. A bond is listed as broken or made only if their distance also changes by over 0.5 Å, and a metal's contacts with metals, Si or Ge aren't listed.", "this_charge's_mean_energy_over_the_stablest_at_mid-gap_eV": {"r²SCAN": 0.0, "HSE06": 0.0}, "mean_barrier_eV": {"r²SCAN": 4.08, "r²SCAN+rVV10": 4.08, "PBEsol": 3.79, "HSE06": 4.04, "DD-PBE0": 4.15}, "methods_spread_percent_of_r²SCAN's": 9, "methods_agree_on_the_cells'_order": true, "rates": {"about": "log₁₀ of the rate a second of such a move, from each method's mean barrier, with an assumed prefactor of 10¹³ a second, no field, and the film and the charge unchanged. An error of 0.2 eV is 1.5 powers of ten at 400 °C.", "100 °C": {"r²SCAN": -42.1, "r²SCAN+rVV10": -42.1, "PBEsol": -38.2, "HSE06": -41.6, "DD-PBE0": -43.1, "r²SCAN's_slowest_and_fastest_cells": [-43.2, -40.9]}, "400 °C": {"r²SCAN": -17.5, "r²SCAN+rVV10": -17.5, "PBEsol": -15.4, "HSE06": -17.2, "DD-PBE0": -18.1, "r²SCAN's_slowest_and_fastest_cells": [-18.2, -16.9]}}, "by_cell": {"cell 1": {"search": "5 paths that a learned potential proposed, 320 pulls and 10 bands met 124 sites and 31 converged saddles, in 14,462 force calls, of which the last 4,927 gained little or nothing.", "barrier_eV": {"r²SCAN": 3.99, "r²SCAN+rVV10": 4.01, "PBEsol": 3.6, "HSE06": 3.84, "DD-PBE0": 3.93}, "r²SCAN": {"lowest_site": {"film's_bonds_changed": {"broken": {"Ca–O": 4, "Mg–O": 5}, "made": {"Ca–O": 4, "Mg–O": 6}}, "neighbours_Å": "O 2.24, O 2.42, O 2.50, O 2.63, O 2.70, O 2.71, O 2.81, O 3.20", "guest's_Bader_charge_e": 2.23, "cell's_moment_μB": 0, "film's_strain_energy_eV": 4.89, "atoms_within_3.6_Å_of_the_guest_xyz": "O -0.27 -1.32 -1.79; O 2.13 0.37 1.07; O -1.26 -0.50 2.10; O -1.23 1.90 -1.35; O -0.17 2.28 1.43; O 1.25 -1.98 1.37; O 1.29 2.33 -0.89; O -3.12 0.46 0.55; Mg 2.06 2.27 0.94; Si -2.74 -0.76 1.50; Si 2.61 -1.12 1.52; Si -0.08 3.04 -1.35; Si -1.51 -1.11 -2.76; Mg -0.64 1.08 3.14; O -2.86 -0.80 -1.90"}, "highest_top": {"distance_from_the_lowest_site_Å": 6.6, "film's_bonds_changed_since_then": {"broken": {"Ca–O": 9, "Mg–O": 9}, "made": {"Ca–O": 5, "Mg–O": 10}}, "neighbours_Å": "O 2.29, O 2.31, O 2.40, O 2.44, O 2.66, O 2.80, O 2.99, O 3.29", "guest's_Bader_charge_e": 2.22, "cell's_moment_μB": 0, "film's_strain_energy_eV": 7.41, "atoms_within_3.6_Å_of_the_guest_xyz": "O -2.02 -1.01 0.35; O 1.93 0.84 0.97; O -1.04 -0.66 -2.07; O 0.68 -2.28 -0.52; O -1.80 1.84 -0.65; O 1.25 2.28 -1.04; Si -2.40 -1.01 -1.23; O 0.68 -2.08 2.04; Si 1.74 2.40 0.57; O 2.66 -0.61 -1.84; Mg 3.32 -0.24 0.32; Si 0.80 -3.19 0.83; O 0.55 3.09 1.31; O -1.19 1.52 2.93"}, "hops": [{"top_eV": 3.41, "top_is": "the highest point of a pull or a band, as no saddle converged", "neighbours_at_the_top_Å": "O 2.26, O 2.41, O 2.47, O 2.53, O 2.70, O 2.71, O 2.75, O 2.78", "next_site_eV": 0.06, "neighbours_there_Å": "O 2.32, O 2.42, O 2.49, O 2.52, O 2.59, O 2.81, O 2.83, O 3.31", "guest_moves_Å": 0.2, "film's_largest_move_Å": 2.9, "lesser_sites_passed": 3}, {"top_eV": 2.76, "neighbours_at_the_top_Å": "O 2.35, O 2.42, O 2.44, O 2.46, O 2.53, O 2.82, O 3.00", "next_site_eV": 0.65, "neighbours_there_Å": "O 2.32, O 2.36, O 2.41, O 2.69, O 2.77, O 2.79, O 3.00", "guest_moves_Å": 4.4, "film's_largest_move_Å": 4.2, "lesser_sites_passed": 6}, {"top_eV": 2.68, "neighbours_at_the_top_Å": "O 2.30, O 2.40, O 2.50, O 2.53, O 2.58, O 2.61, O 2.73, O 2.96", "next_site_eV": 0.87, "neighbours_there_Å": "O 2.36, O 2.36, O 2.37, O 2.38, O 2.50, O 2.67", "guest_moves_Å": 2.3, "film's_largest_move_Å": 4.8, "lesser_sites_passed": 2}, {"top_eV": 3.99, "neighbours_at_the_top_Å": "O 2.29, O 2.31, O 2.40, O 2.44, O 2.66, O 2.80, O 2.99, O 3.29", "next_site_eV": 2.36, "neighbours_there_Å": "O 2.31, O 2.35, O 2.38, O 2.43, O 2.58, O 2.72, O 2.99, O 3.19", "guest_moves_Å": 4.4, "film's_largest_move_Å": 3.7, "lesser_sites_passed": 2}, {"top_eV": 2.97, "neighbours_at_the_top_Å": "O 2.31, O 2.37, O 2.38, O 2.43, O 2.54, O 2.93, O 2.94, O 3.27", "next_site_eV": 0.42, "neighbours_there_Å": "O 2.33, O 2.46, O 2.47, O 2.48, O 2.57, O 2.60, O 3.06, O 3.07, O 3.21", "guest_moves_Å": 0.6, "film's_largest_move_Å": 3.0, "lesser_sites_passed": 3}, {"top_eV": 3.91, "neighbours_at_the_top_Å": "O 2.31, O 2.42, O 2.44, O 2.45, O 2.48, O 2.49, O 2.75", "next_site_eV": 2.73, "neighbours_there_Å": "O 2.33, O 2.40, O 2.40, O 2.49, O 2.59, O 2.64, O 2.67, O 3.01", "guest_moves_Å": 3.4, "film's_largest_move_Å": 3.6}], "film's_bonds_changed_at_the_end": {"broken": {"Ca–O": 13, "Mg–O": 13}, "made": {"Ca–O": 8, "Mg–O": 14, "Si–O": 1}}, "lasting_change_in_the_film_eV": 0.12}}, "cell 2": {"search": "8 paths that a learned potential proposed, 524 pulls (71 of them drawing together atoms of the film that had lost a bond) and 15 bands met 278 sites and 62 converged saddles, in 29,910 force calls, of which the last 8,072 gained little or nothing. It had gone on from a lower site that was found after it first ended.", "barrier_eV": {"r²SCAN": 4.16, "r²SCAN+rVV10": 4.15, "PBEsol": 3.97, "HSE06": 4.24, "DD-PBE0": 4.37}, "r²SCAN": {"lowest_site": {"film's_bonds_changed": {"broken": {"Ca–O": 12, "Mg–O": 8, "Si–O": 4}, "made": {"Ca–O": 17, "Mg–O": 13, "Si–O": 3}}, "neighbours_Å": "O 2.33, O 2.39, O 2.40, O 2.48, O 2.58, O 2.71, O 2.76, O 2.99, O 3.12", "guest's_Bader_charge_e": 2.22, "cell's_moment_μB": 0, "film's_strain_energy_eV": 5.18, "atoms_within_3.6_Å_of_the_guest_xyz": "O 1.88 -0.89 -1.03; O 1.64 1.66 0.53; O -1.18 -1.90 0.86; O -2.40 0.31 0.52; O 0.69 1.65 -1.86; O -0.31 1.21 2.40; O -1.67 -0.57 -2.12; O -0.95 2.84 0.04; Si -2.68 -1.24 0.80; Si 1.81 2.33 -0.92; O 1.94 -1.84 1.62; Mg -2.03 1.90 1.47; Mg -1.03 2.62 -1.92; Ca 3.44 0.23 0.56"}, "highest_top": {"distance_from_the_lowest_site_Å": 5.0, "film's_bonds_changed_since_then": {"broken": {"Ca–O": 11, "Mg–O": 5, "Si–O": 3}, "made": {"Ca–O": 15, "Mg–O": 7, "Si–O": 3}}, "neighbours_Å": "O 2.13, O 2.35, O 2.36, O 2.45, O 2.75, O 3.00", "guest's_Bader_charge_e": 2.21, "cell's_moment_μB": 0, "film's_strain_energy_eV": 7.89, "atoms_within_3.6_Å_of_the_guest_xyz": "O 1.02 -1.54 1.06; O -1.34 -0.44 -1.88; O 1.00 0.38 -2.10; O -1.26 1.35 1.61; O -2.64 -0.69 0.28; O 0.85 0.32 2.86; Mg -0.82 1.43 -2.61; Si -2.82 -0.18 -1.24; Si 1.38 -1.23 2.56; Si -0.44 1.28 2.99; O -0.43 3.03 -1.51; O -2.73 1.50 -1.40"}, "hops": [{"top_eV": 3.38, "top_is": "the highest point of a pull or a band, as no saddle converged", "neighbours_at_the_top_Å": "O 2.31, O 2.32, O 2.33, O 2.39, O 2.49, O 2.65, O 2.75", "next_site_eV": 0.98, "neighbours_there_Å": "O 2.25, O 2.32, O 2.40, O 2.54, O 2.72, O 2.84, O 2.85, O 3.12, Ca 3.91", "guest_moves_Å": 0.3, "film's_largest_move_Å": 1.6, "lesser_sites_passed": 3}, {"top_eV": 2.2, "neighbours_at_the_top_Å": "O 2.28, O 2.30, O 2.49, O 2.61, O 2.65, O 2.76, O 2.80", "next_site_eV": 0.46, "neighbours_there_Å": "O 2.40, O 2.44, O 2.44, O 2.48, O 2.60, O 2.63, O 2.80, O 2.87", "guest_moves_Å": 3.1, "film's_largest_move_Å": 3.6, "lesser_sites_passed": 1}, {"top_eV": 2.56, "top_is": "the highest point of a pull or a band, as no saddle converged", "neighbours_at_the_top_Å": "O 2.43, O 2.43, O 2.48, O 2.52, O 2.54, O 2.61, O 2.81, O 2.95", "next_site_eV": 0.27, "neighbours_there_Å": "O 2.39, O 2.43, O 2.45, O 2.50, O 2.64, O 2.68, O 2.73, O 2.85", "guest_moves_Å": 0.1, "film's_largest_move_Å": 1.1}, {"top_eV": 4.16, "neighbours_at_the_top_Å": "O 2.13, O 2.35, O 2.36, O 2.45, O 2.75, O 3.00", "next_site_eV": 0.61, "neighbours_there_Å": "O 2.31, O 2.37, O 2.46, O 2.50, O 2.57, O 2.73, O 2.82, O 3.16, O 3.31", "guest_moves_Å": 4.5, "film's_largest_move_Å": 3.8, "lesser_sites_passed": 5}, {"top_eV": 2.17, "neighbours_at_the_top_Å": "O 2.28, O 2.35, O 2.40, O 2.50, O 2.56, O 2.58", "next_site_eV": 1.08, "neighbours_there_Å": "O 2.31, O 2.38, O 2.41, O 2.47, O 2.64, O 2.74, O 3.32", "guest_moves_Å": 2.9, "film's_largest_move_Å": 1.9}, {"top_eV": 3.57, "top_is": "the highest point of a pull or a band, as no saddle converged", "neighbours_at_the_top_Å": "O 2.23, O 2.31, O 2.42, O 2.47, O 2.83, O 2.94, O 2.96", "next_site_eV": 3.14, "neighbours_there_Å": "O 2.26, O 2.32, O 2.35, O 2.43, O 2.63, O 2.80", "guest_moves_Å": 4.6, "film's_largest_move_Å": 1.9, "lesser_sites_passed": 3}], "film's_bonds_changed_at_the_end": {"broken": {"Ca–O": 17, "Mg–O": 8, "Si–O": 4}, "made": {"Ca–O": 18, "Mg–O": 6, "Si–O": 4}}, "lasting_change_in_the_film_eV": -1.48}}}, "run_times": ["further relaxations at one charge, in r²SCAN at the searches' cutoff, in our DFT code, 2 runs (111 atoms): 1,505 to 4,426 s each on 8 vCPUs (Intel Xeon).", "a stretch of the search for hops, in r²SCAN at the searches' cutoff, in our DFT code, 5 runs (111 atoms): 3,066 to 7,412 s each on 16 vCPUs (AMD EPYC).", "searches for saddles and their ends with a learned potential, and not DFT, 6 runs (111 atoms): 303 to 1,102 s each on one shared H100.", "saddles from proposed paths, in r²SCAN at the searches' cutoff, in our DFT code, 2 runs (111 atoms): 1,518 to 5,319 s each on 8 vCPUs (AMD EPYC, Intel Xeon).", "single points in r²SCAN, with the search for lower states, in our DFT code, 9 runs (110 to 111 atoms): 99 to 384 s each on 8 vCPUs (AMD EPYC 9755).", "single points in r²SCAN, then r²SCAN+rVV10, then PBEsol, with the search for lower states, in our DFT code, 5 runs (111 atoms): 58 to 115 s each on 8 vCPUs (AMD EPYC, AMD EPYC 9755).", "single points in HSE06, then DD-PBE0, with the search for lower states, in our DFT code, 5 runs (111 atoms): 15 to 16 s each on one H100.", "relaxations of the film with the guest taken out, in r²SCAN at the searches' cutoff, in our DFT code, 3 runs (110 atoms): 233 to 666 s each on 4 vCPUs (AMD EPYC 9755).", "bands that could complete a lower chain, in r²SCAN at the searches' cutoff, in our DFT code (111 atoms): 63 s on one H100.", "a stretch of the search for hops, in r²SCAN at the searches' cutoff, in our DFT code, 2 runs (111 atoms): 368 to 1,545 s each on one H100.", "saddles from proposed paths, in r²SCAN at the searches' cutoff, in our DFT code (111 atoms): 75 s on one H100."]}